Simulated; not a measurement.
{"material": "amorphous SiO₂/largely crystalline HfO₂ with an oxide layer of Pr, at 3.6×10¹⁴ cations/cm²", "family": "thinner and thicker dipole layers between amorphous silica and largely crystalline hafnia", "design": {"dopant": "Pr", "codopant": null, "share": 50, "cations": 4}, "added_cations_1e14_per_cm2": {"Pr": 3.63}, "method": "Learned potentials made this structure. NEP89 quenched the two films, and PET-MAD relaxed them, and then, with every mass set to 25 u, melted the middle of the stack at 5000 K, held it at 3200 K for 4.5 ps, cooled it to 1400 K in 9 ps and then to 100 K, and relaxed it. r²SCAN in our DFT code at 500 eV (PAW, Γ point, dipole correction) then relaxed it for up to 12 steps, towards 0.12 eV/Å. Atoms tagged 0 stayed where the potentials put them, and those tagged 2 moved as one body. The undoped stacks' and crystalline oxides' values were calculated beforehand in our DFT code, with the same PAW files. A threshold shift is the vacuum step of a blank, which is the same stack with a layer of HfO₂, less this stack's. The learned potential is poor for open 4f shells, so it melted La in place of Pr, and only the DFT relaxation tells the two apart. There Pr is trivalent, with its 4f electrons held in the core, so their levels are left out of the gap. The blank's layer has as many cations as this one. What HSE06 adds to the blank is taken from a blank with eight. No cell was tested for whether bonds still join the silica to the hafnia.", "check_against_measurements": "At this dose the method failed its check. With La, Al and Y, mean shifts from the blank were 0.165 V off, where predicting no shift gives 0.166, though the three came out in the measured order. From the stack with no layer, which wasn't the check's zero, they were 0.05 V off. The measured values were interpolated or scaled from other doses, and the other elements and quantities are unchecked at this one. No measured shift was compared for Pr.", "limits": "There is no silicon channel, gate metal or fixed charge, and the layer was put at the interface by hand. The potentials have no explicit long-range electrostatics. PET-MAD's energies favour large dipoles more than r²SCAN's do, so it probably exaggerates differences between layers. The slab's free faces can set its gap. The melt's height is fixed by an assumed volume for each oxide, which the added thickness mostly repeats.", "note": "This is one small glass. Its step scatters from glass to glass by 0.6 to 1.2 V, depending on the layer, so only the mean of many is a prediction. A state's shares are as our DFT code divides it among the atoms, and another division would give other shares.", "caution": "Some of these results are doubtful; see the notes after them.", "zero_of_the_shifts": "The blank only adds HfO₂ to HfO₂, which should shift nothing, yet its vacuum step lies 0.21 ± 0.05 V from that of the stack with no layer, for an unknown cause. So the zero of these shifts is unsure by about that much, and those from the blank were mostly more negative than the measured ones.", "threshold_shift_of_all_cells_V": {"mean": -0.309, "standard_error": 0.072, "cells": 127, "mean_from_the_stack_with_no_layer": -0.095}, "r2SCAN": {"vacuum_step_hafnia_less_silica_eV": -0.36, "slab_gap_eV": 4.069, "highest_filled_state_shares": {"O": 0.95, "Si": 0.0, "Hf": 0.04, "Pr": 0.01}, "lowest_empty_state_shares": {"O": 0.63, "Si": 0.16, "Hf": 0.03, "Pr": 0.18}, "threshold_shift_V": -1.069, "largest_force_left_eV_per_angstrom": 0.197, "dopants": {"Pr": {"effective_coordination_number": 4.99, "oxygen_bond_angstrom": 2.358, "share_of_its_oxygens_on_Si": 0.17, "share_of_its_oxygens_on_Hf": 0.89}}, "Si_O_Si_bridges": 45, "oxygens_on_one_Si": 6, "O_O_bonds": 0}, "structure_from_the_learned_potentials": {"cell_angstrom": [10.5, 10.5, 28.0], "elements": "O O O O O Si Si O O O O O O O Si O O Si O O O Si Si Si Si O O Si O O O Si O Si O O O O O O O Si O O O Si O Si O O Si Si O O Si O Si O O Si Si O O O Si O Si O O Si O Si O O O O Hf Hf O Hf Hf O O O O O O O O Hf O O Hf Hf O Hf O Hf Hf O O O Hf O Hf Hf O Hf O Hf O O O O Hf O Hf Hf O Hf O Hf O Hf O O O O O O O O O O O O O O O Hf Hf Hf O O O O O Pr Pr O Pr O O Pr", "tags": "0001000011000001111000010111010011111001001001101011111011010011100111102112122122111112222121222111112112221121221212221112111222121122212121121111111111", "positions_angstrom": [[8.595, 2.858, 5.208], [7.49, 2.323, 7.519], [4.572, 2.184, 7.803], [3.902, 7.259, 12.994], [8.938, 7.068, 8.46], [7.246, 3.088, 6.11], [4.482, 1.883, 6.214], [7.182, 4.684, 6.392], [7.956, 2.959, 11.576], [3.961, 0.376, 9.732], [0.291, 10.341, 7.873], [3.583, 8.041, 5.757], [9.866, 8.601, 6.167], [5.073, 6.066, 6.321], [10.054, 2.414, 5.811], [8.89, 3.778, 9.328], [2.036, 4.746, 11.893], [4.527, 1.842, 9.422], [3.575, 2.774, 10.384], [5.875, 2.416, 5.53], [7.478, 7.368, 6.358], [3.532, 6.531, 6.361], [8.811, 2.454, 8.441], [4.182, 8.529, 12.092], [6.568, 6.095, 6.895], [7.86, 5.659, 10.671], [1.74, 9.355, 10.14], [5.205, 3.048, 13.451], [2.935, 6.519, 7.881], [3.521, 5.197, 9.913], [10.207, 0.818, 5.473], [3.209, 9.513, 6.344], [4.664, 4.156, 12.321], [0.551, 8.787, 11.061], [0.504, 9.581, 12.468], [3.929, 2.51, 14.201], [9.016, 1.154, 9.378], [2.65, 5.409, 5.547], [6.499, 6.269, 8.516], [6.066, 1.906, 10.0], [4.184, 0.282, 5.969], [2.167, 3.931, 6.088], [0.94, 5.507, 9.549], [8.343, 9.506, 7.986], [10.048, 2.59, 7.421], [7.661, 6.816, 9.536], [5.939, 1.809, 12.66], [9.527, 10.202, 8.883], [10.021, 4.67, 11.624], [0.786, 3.398, 5.385], [3.498, 4.198, 11.194], [1.729, 10.254, 13.297], [9.774, 9.256, 10.18], [4.023, 8.368, 10.454], [0.788, 5.593, 11.148], [2.064, 4.099, 7.722], [3.234, 9.452, 9.542], [3.132, 9.697, 12.643], [1.741, 9.798, 5.749], [8.636, 4.251, 10.836], [8.673, 8.107, 7.191], [3.147, 9.31, 7.947], [0.635, 7.185, 11.434], [7.405, 6.422, 15.814], [7.225, 9.038, 11.786], [3.262, 2.797, 5.683], [2.335, 5.307, 8.793], [7.282, 8.143, 10.404], [7.585, 0.196, 11.574], [6.901, 1.681, 11.371], [8.19, 8.548, 12.973], [0.245, 10.005, 6.283], [3.909, 2.733, 22.725], [10.442, 4.462, 17.094], [1.847, 8.237, 17.079], [1.467, 2.732, 22.785], [6.163, 6.285, 17.36], [2.617, 4.482, 22.36], [9.117, 7.981, 20.771], [5.834, 9.714, 16.829], [0.028, 6.231, 21.261], [9.158, 9.737, 22.721], [5.164, 6.009, 19.167], [2.42, 2.885, 18.764], [5.081, 7.827, 16.839], [7.793, 6.226, 18.582], [7.104, 9.182, 15.323], [9.157, 2.736, 22.724], [6.716, 2.734, 22.778], [2.616, 0.982, 22.359], [6.396, 0.984, 20.96], [2.042, 0.654, 17.353], [7.863, 4.483, 22.352], [1.042, 6.395, 17.283], [1.467, 9.73, 22.784], [0.03, 2.733, 21.255], [9.119, 0.99, 20.767], [6.042, 2.958, 16.524], [0.472, 9.664, 16.78], [10.201, 9.615, 18.843], [6.915, 1.081, 16.491], [5.005, 4.689, 16.939], [2.616, 7.98, 22.361], [1.801, 9.81, 14.903], [8.691, 7.606, 14.899], [5.278, 6.234, 21.251], [6.392, 4.484, 20.961], [7.863, 7.983, 22.353], [9.908, 6.202, 14.299], [2.935, 1.225, 15.336], [3.869, 0.984, 20.773], [6.301, 3.447, 14.595], [6.716, 6.234, 22.777], [3.909, 9.736, 22.731], [3.865, 4.501, 18.712], [3.868, 7.988, 20.774], [8.907, 7.967, 18.698], [7.866, 0.984, 22.351], [1.145, 0.983, 20.969], [0.032, 9.731, 21.254], [9.736, 9.46, 15.163], [0.86, 2.506, 17.529], [9.969, 1.096, 16.864], [5.279, 2.733, 21.252], [7.603, 3.462, 17.747], [5.079, 2.716, 19.134], [10.033, 2.782, 19.126], [1.143, 4.484, 20.974], [1.469, 6.231, 22.792], [3.912, 6.234, 22.728], [4.307, 10.163, 15.604], [6.717, 9.734, 22.779], [4.306, 1.971, 16.818], [7.5, 9.229, 18.149], [9.114, 4.49, 20.768], [3.865, 4.488, 20.771], [9.158, 6.233, 22.732], [5.034, 10.222, 18.709], [1.144, 7.978, 20.972], [9.064, 4.58, 18.617], [5.278, 9.735, 21.255], [3.717, 1.216, 18.628], [1.975, 5.948, 15.544], [6.394, 7.985, 20.962], [9.792, 7.698, 16.887], [5.688, 9.115, 12.284], [1.694, 2.838, 15.787], [0.82, 4.489, 14.36], [3.37, 7.895, 15.193], [2.412, 5.71, 18.42], [8.183, 0.353, 14.5], [10.299, 6.272, 19.108], [1.692, 1.324, 13.512], [8.305, 1.013, 18.536]]}, "structure_after_r2SCAN": {"cell_angstrom": [10.5, 10.5, 28.0], "elements": "O O O O O Si Si O O O O O O O Si O O Si O O O Si Si Si Si O O Si O O O Si O Si O O O O O O O Si O O O Si O Si O O Si Si O O Si O Si O O Si Si O O O Si O Si O O Si O Si O O O O Hf Hf O Hf Hf O O O O O O O O Hf O O Hf Hf O Hf O Hf Hf O O O Hf O Hf Hf O Hf O Hf O O O O Hf O Hf Hf O Hf O Hf O Hf O O O O O O O O O O O O O O O Hf Hf Hf O O O O O Pr Pr O Pr O O Pr", "tags": "0001000011000001111000010111010011111001001001101011111011010011100111102112122122111112222121222111112112221121221212221112111222121122212121121111111111", "positions_angstrom": [[8.595, 2.858, 5.208], [7.49, 2.323, 7.519], [4.572, 2.184, 7.803], [3.961, 7.155, 12.979], [8.938, 7.068, 8.46], [7.246, 3.088, 6.11], [4.482, 1.883, 6.214], [7.182, 4.684, 6.392], [7.927, 2.996, 11.564], [3.982, 0.359, 9.747], [0.291, 10.341, 7.873], [3.583, 8.041, 5.757], [9.866, 8.601, 6.167], [5.073, 6.066, 6.321], [10.054, 2.414, 5.811], [8.881, 3.786, 9.327], [2.012, 4.785, 11.862], [4.486, 1.847, 9.42], [3.489, 2.771, 10.343], [5.875, 2.416, 5.53], [7.478, 7.368, 6.358], [3.532, 6.531, 6.361], [8.811, 2.454, 8.441], [4.173, 8.413, 12.053], [6.568, 6.095, 6.895], [7.859, 5.7, 10.664], [1.737, 9.374, 10.096], [5.29, 3.204, 13.395], [2.935, 6.519, 7.881], [3.517, 5.195, 9.896], [10.207, 0.818, 5.473], [3.209, 9.513, 6.344], [4.675, 4.179, 12.216], [0.552, 8.85, 11.042], [0.497, 9.81, 12.337], [4.138, 2.834, 14.425], [9.024, 1.157, 9.375], [2.65, 5.409, 5.547], [6.499, 6.269, 8.516], [6.013, 1.989, 10.008], [4.184, 0.282, 5.969], [2.167, 3.931, 6.088], [0.932, 5.567, 9.523], [8.343, 9.506, 7.986], [10.048, 2.59, 7.421], [7.646, 6.851, 9.527], [5.92, 1.855, 12.68], [9.527, 10.202, 8.883], [10.013, 4.728, 11.609], [0.786, 3.398, 5.385], [3.455, 4.191, 11.163], [1.779, 10.417, 13.128], [9.76, 9.226, 10.148], [3.979, 8.297, 10.414], [0.781, 5.658, 11.115], [2.064, 4.099, 7.722], [3.242, 9.439, 9.538], [3.035, 9.466, 12.668], [1.741, 9.798, 5.749], [8.618, 4.287, 10.827], [8.673, 8.107, 7.191], [3.147, 9.31, 7.947], [0.655, 7.245, 11.463], [7.104, 6.69, 15.66], [7.142, 9.09, 11.71], [3.262, 2.797, 5.683], [2.335, 5.307, 8.793], [7.214, 8.199, 10.317], [7.515, 0.238, 11.505], [6.855, 1.723, 11.36], [8.09, 8.513, 12.838], [0.245, 10.005, 6.283], [3.536, 3.05, 22.541], [10.162, 4.746, 16.877], [1.548, 8.529, 16.852], [1.094, 3.049, 22.602], [5.851, 6.504, 17.177], [2.243, 4.799, 22.176], [8.744, 8.298, 20.587], [5.535, 9.962, 16.724], [-0.345, 6.548, 21.077], [8.784, 10.054, 22.538], [4.819, 6.301, 18.969], [2.04, 3.22, 18.481], [4.8, 8.072, 16.648], [7.464, 6.543, 18.411], [6.885, 9.484, 15.24], [8.784, 3.053, 22.54], [6.342, 3.051, 22.595], [2.242, 1.299, 22.175], [6.023, 1.301, 20.776], [1.686, 0.947, 17.177], [7.489, 4.8, 22.169], [0.736, 6.701, 17.114], [1.094, 10.047, 22.6], [-0.343, 3.05, 21.071], [8.746, 1.307, 20.584], [5.672, 3.236, 16.276], [0.177, 9.955, 16.611], [9.859, 9.965, 18.666], [6.536, 1.37, 16.415], [4.652, 4.938, 16.739], [2.243, 8.298, 22.177], [1.582, 10.172, 14.743], [8.429, 7.887, 14.793], [4.905, 6.551, 21.067], [6.019, 4.801, 20.778], [7.49, 8.3, 22.169], [9.731, 6.506, 14.349], [2.771, 1.481, 15.199], [3.496, 1.301, 20.59], [6.47, 3.665, 14.421], [6.343, 6.551, 22.593], [3.536, 10.053, 22.547], [3.502, 4.815, 18.537], [3.494, 8.305, 20.59], [8.563, 8.288, 18.537], [7.492, 1.301, 22.167], [0.771, 1.3, 20.786], [-0.342, 10.048, 21.071], [9.54, 9.744, 14.966], [0.496, 2.799, 17.269], [9.546, 1.405, 16.601], [4.905, 3.05, 21.068], [7.234, 3.81, 17.53], [4.682, 3.028, 18.985], [9.684, 3.077, 18.9], [0.769, 4.801, 20.79], [1.096, 6.548, 22.608], [3.539, 6.551, 22.544], [4.072, 10.408, 15.427], [6.344, 10.052, 22.595], [3.979, 2.199, 16.743], [7.168, 9.583, 18.055], [8.74, 4.807, 20.585], [3.492, 4.805, 20.587], [8.784, 6.55, 22.549], [4.636, 10.494, 18.554], [0.771, 8.295, 20.788], [8.73, 4.891, 18.413], [4.905, 10.052, 21.072], [3.332, 1.506, 18.504], [1.851, 6.2, 15.472], [6.021, 8.302, 20.778], [9.489, 8.042, 16.764], [5.605, 9.162, 12.187], [1.284, 2.951, 15.434], [0.66, 4.836, 14.244], [3.126, 8.163, 15.027], [2.057, 6.059, 18.316], [7.971, 0.78, 14.615], [9.955, 6.569, 18.908], [2.175, 1.458, 13.123], [7.979, 1.345, 18.372]]}, "notes_on_the_results": {"known_limit": "Where our DFT code holds a lanthanide's 4f shell in the core, it uses pslibrary's PAW files with an added f projector. That projector was set by agreement with VASP, so a repeat in VASP isn't wholly independent. "}, "run_times": ["melt and quench of 2 cells with the learned potential PET-MAD, 64 runs (154 atoms): 2,975 to 7,373 s each on 4 vCPUs (AMD EPYC, Intel Xeon).", "r²SCAN relaxation in our DFT code, 128 runs (154 atoms): 126 to 710 s each on 16 vCPUs (AMD EPYC, Intel Xeon).", "HSE06 single point in our DFT code, 4 runs (154 atoms): 412 to 942 s each on 16 vCPUs (AMD EPYC, Intel Xeon)."]}